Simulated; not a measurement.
{"formula": "NaW2O5(AsO4)", "space_group": "P2_12_12_1", "property": "point defect", "of": {"defect": "Na vacancy"}, "method": {"name": "HSE06 supercell at one k-point, with the atoms held where r²SCAN left them after a search in PBEsol, and corrected for its size", "program": "VASP 6.6.1, with our DFT code for the band gap and the permittivities, and pydefect 0.10.1 for the correction", "known_error": "This sort of defect wasn't checked systematically, but donors' levels deeper than 0.1 eV were 0.3 eV from measured ones on average, and anion vacancies' 0.5 eV; it binds localised holes less deeply than our study in r²SCAN, by up to 2 eV in the widest gaps."}, "notes": ["Charges from +1 to −1 were calculated, in a supercell of 104 atoms whose images lie 9.8 Å apart. There, at one mean-value k-point, away from Γ, VASP relaxed eight defect structures with PBEsol, and then, with r²SCAN, the best at each charge that the defect held. A relaxation stops, often at its first step in the second functional, once it is predicted to gain under 4 meV more in the first or 8 meV in the second, and that gain is counted. One that runs out of steps may have up to 50 meV left. The size correction (after Kumagai and Oba) uses a static permittivity of 14 to 114 by axis.", "Only the nearest neighbours are listed, so longer bonds may be left out.", "In such a compound of W, HSE06's gap may be too wide as well as too narrow, and the levels' depths err with it.", "The remaining notes are on the crystal's structure and ground state.", "The gap in r²SCAN is typically 20 to 30% too narrow, by our tests."], "caution": "Some of these results are doubtful; see the notes after them.", "structure": {"cell": {"a": 4.91, "b": 8.693, "c": 16.613}, "sites": [["Na", "4a", 0.18, 0.0179, 0.3908], ["W", "4a", 0.1116, 0.1091, 0.6547], ["W", "4a", 0.1389, 0.6178, 0.4567], ["As", "4a", 0.1308, 0.2292, 0.2293], ["O", "4a", 0.0131, 0.2709, 0.1381], ["O", "4a", 0.048, 0.7514, 0.8991], ["O", "4a", 0.1048, 0.649, 0.7457], ["O", "4a", 0.1048, 0.7521, 0.1965], ["O", "4a", 0.1295, 0.4466, 0.8708], ["O", "4a", 0.1356, 0.9726, 0.0822], ["O", "4a", 0.1542, 0.2028, 0.9781], ["O", "4a", 0.2195, 0.4987, 0.0285], ["O", "4a", 0.2206, 0.0453, 0.2437]], "relaxed_in": "r²SCAN", "starting_structure": "a calculated one from the Materials Project"}, "values": {"host_band_gap_eV": 3.22, "stable_charges": null, "transition_levels": [{"charges": "+1/-1", "above_valence_band_eV": null, "below_conduction_band_eV": null}]}, "ground_state": {"method": "r²SCAN", "program": "our DFT code", "energy_above_hull_meV_per_atom": 0, "magnetic_order": "none"}, "notes_on_the_results": {"notes": ["VASP then ran HSE06 on three of the defect's structures and on the perfect cell, with the atoms held. Those are the states that were stable in r²SCAN or might become so, and the hybrid hasn't tested any other charge. The valence-band top is the perfect cell's highest level, moved by r²SCAN's step from its k-point to the true top, and the gap of 3.2 eV is HSE06's by our DFT code. These values leave out spin–orbit coupling, which narrows the ground state's gap by 0.02 eV.", "The study in r²SCAN has these doubts. A hole traps itself beside it by 0.77 eV, and in the perfect crystal by 0.70 eV, so the defect hardly binds it, and the energy and levels at a charge of 0 aren't counted. The hybrid ran only on its structures, so a level beside a charge of 0 isn't settled here either.", "As the Fermi level rises through the gap, the defect's charge seems to go from +1 to −1. (+1/−1) isn't settled: at a charge of 0, the study in r²SCAN, with self-interaction taken out, traps its hole, and the hybrid binds it less than that study does, and by under 0.6 eV if at all, on a structure from that study. Whatever that state's energy, the charges +1 and −1 cross 0.58 eV above the valence-band top and 2.64 eV below the conduction-band bottom, so the acceptor level is at least that deep. The charge of +1 may not be stable at all, since the state at a charge of 0 may lie lower.", "Counting from the valence-band top, the study from r²SCAN's energies, in the same gap, has (+1/0) unsettled at 0.18 eV; (0/−1) at 0.77 eV. That study's energy at a charge of 0 isn't plain r²SCAN's, whose self-interaction tends to spread a carrier. The trapped hole's energy is taken from its orbital, as calculated in the same structure without that carrier. Not all of that study's levels are settled.", "At a charge of −1, its 6 nearest O (at first 2.38 to 2.86 Å away) move about 0.05 Å outwards. At a charge of +1, one O atom nearby moves 1.4 Å, and then has 1 O at 1.48 Å.", "At a charge of +1, HSE06 leaves a force of 1.1 eV/Å, net of any in the perfect cell, on an atom, so that state might gain up to some tenths of an eV by relaxing. With self-interaction taken out, the study in r²SCAN traps a hole 0.77 eV from the valence-band top, at a charge of 0. Methods can differ by half an eV or more on such a carrier, even on one structure.", "These further numbers aren't settled. A state at a charge of 0 isn't counted, since a carrier is bound less than in r²SCAN with its self-interaction taken out. If it is counted, then by HSE06's own states, at +1, 0 and −1, the metastable (0/−1) lies 0.35 eV above the valence-band top."]}, "run_times": {"this_property": ["Our DFT code, r²SCAN single point (52 atoms, 12 k-points): 44 s on 4 vCPUs (AMD EPYC).", "Our DFT code, HSE06 single point (52 atoms, 18 k-points): 5.4 min on 32 vCPUs (AMD EPYC).", "Our DFT code, r²SCAN single point with band energies (52 atoms, 30 k-points, bands at 4 k-points): 25 s on 16 vCPUs (AMD EPYC).", "Our DFT code, r²SCAN DFPT Γ-point phonons, permittivity and Born charges with their ground state (52 atoms, 30 k-points, further k-points of its own for the field's response): 9.4 min on 16 vCPUs (AMD EPYC).", "pydefect, finite-size charge corrections, 18 runs: 2 to 5 s each on 4 vCPUs, summing to 55 s.", "Its runs, timed or not, include those on the perfect crystal, and the semilocal search for the defect's structures."]}}